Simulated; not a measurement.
{"material": "Ru₂B₃ on GaN(0001)", "family": "contacts to nitride semiconductors", "design": {"semiconductor": "GaN", "face": "(0001)", "contact": "Ru2B3"}, "name": "Ru₂B₃ on GaN(0001)", "semiconductor": "GaN", "semiconductor_face": "(0001)", "contact": "Ru2B3", "contact_structure": "relaxed from COD 1510952", "contact_space_group": "P6_3/mmc", "spin": "none, so any magnetic order is left out", "terminating_element": null, "segregated_element": null, "method": "Periodic cells of alternating semiconductor and contact, each with two interfaces and its own orientation of the contact, which takes the strain. The learned potential PET-MAD chose each cell's endings and arrangement. Our DFT code then relaxed all but the semiconductor's middle in r²SCAN (PAW, 480 eV). A barrier joins r²SCAN's Fermi level to the bulk's HSE06 band edges through the electrostatic potential in that middle, with spin–orbit coupling in the valence edge. It is the named face's, and the interface energy is the mean of that face's and the opposite one's. The interface energy is against the bulk semiconductor and the strained contact, whose strain energy is the learned potential's, at the chemical potentials given, which are in the middle of any range that is left free, and against the pure element for any added atoms. That with no reservoir has each cell at the potentials that favour it least, of those that the two crystals allow. A relaxation has settled once its forces are under 0.12 eV/Å and the next step promises under 0.03 eV, or once they are under 0.35 eV/Å and two steps have gained under 0.03 eV.", "check_against_measurements": {"summary": "This method failed its comparison with measurements on such contacts. Against published electron barriers of 13 contacts on GaN and AlN, it was 1.16 eV off (root mean square), though studies of n-type and p-type layers differ by more than that among themselves. Within one study, the difference between two contacts was 1.00 eV off, which is worse than the 0.42 eV of predicting none. AlGaN₂, BN, most compounds and interface energies are unchecked. That comparison came before the search was made to favour stoichiometric faces, and a rerun of most of its cases was still worse than predicting none. The calculated gaps of GaN and AlN are 3.15 and 5.61 eV, against a measured 3.43 (Liu et al., MRS Proceedings) and 6.02 (Physical Review B 82, 075208, 2010). So these values are this method's, and aren't known to be a real contact's.", "properties": {}}, "notes": ["with one cell, the barrier is that of the arrangement found, and another search could give a different one", "on this polar face the barrier is rough, as the potential's slope in the semiconductor's middle is followed in a straight line to the face", "every interface is clean and at 0 K; the search lets the outer 3 to 4 Å of each crystal mix, which for a reactive metal can take up most or all of the contact, as that may be only 11 Å thick", "the search is short and can miss the lowest arrangement, and the barriers have no image lowering or band bending", "the k-mesh is shifted to leave out the zone's centre, so states at a band's very edge aren't sampled; a negative barrier means that the Fermi level lies in the band, and its size is rough", "VASP supplied the band edges' small steps from the k-mesh to the true extrema, and the spin–orbit shift", "in choosing the cells, any more or less N than a stoichiometric face has was priced at whichever end of the semiconductor's range of chemical potentials favours it least", "the search could add or remove outer atoms, so the element that meets the contact needn't be the one that usually ends this face"], "electron_barrier_eV": 1.79, "hole_barrier_eV": 1.36, "hse06_band_gap_eV": 3.15, "interface_energy_J_per_m2": 1.88, "interface_energy_with_no_reservoir_J_per_m2": 2.13, "values_are": "means over the cells", "cells_without_a_result": 0, "barrier_standard_error_eV": 0.27, "barrier_standard_error_is": "from the 0.27 eV by which such a contact's cells usually scatter", "chemical_potentials_against_the_elements_eV": {"Ga": -0.65, "N": -0.65, "Ru": -0.45, "B": -0.3}, "cells": [{"contact_face": "(0001)", "contact_strains_percent": [-3.4, -3.4], "area_angstrom2": 61.6, "formula": "B88Ga63N63Ru63", "electron_barrier_eV": 1.79, "hole_barrier_eV": 1.36, "interface_energy_J_per_m2": 1.88, "rough_electron_barrier_at_the_opposite_face_eV": 0.26, "k_mesh": [4, 4, 1], "largest_force_eV_per_angstrom": 0.066, "relaxation_settled": true, "thickest_mixed_layer_angstrom": 0.0, "contact_atoms": 151, "contact_atoms_over_3.6_angstrom_from_the_semiconductors": 126, "structure_from_the_learned_potential": {"lattice_angstrom": [[-1.594, 8.284, 0.0], [-6.377, -5.523, 0.0], [2.643, 0.928, 46.15]], "species": ["B", "B", "B", "B", "B", "B", "B", "B", "B", "Ru", "Ru", "Ru", "Ru", "Ru", "Ru", "Ru", "Ru", "Ru", "B", "B", "B", "B", "B", "B", "N", "N", "N", "N", "N", "N", "N", "Ga", "Ga", "Ga", "Ga", "Ga", "Ga", "Ga", "N", "N", "N", "N", "N", "N", "N", "Ga", "Ga", "Ga", "Ga", "Ga", "Ga", "Ga", "N", "N", "N", "N", "N", "N", "N", "Ga", "Ga", "Ga", "Ga", "Ga", "Ga", "Ga", "N", "N", "N", "N", "N", "N", "N", "Ga", "Ga", "Ga", "Ga", "Ga", "Ga", "Ga", "N", "N", "N", "N", "N", "N", "N", "Ga", "Ga", "Ga", "Ga", "Ga", "Ga", "Ga", "N", "N", "N", "N", "N", "N", "N", "Ga", "Ga", "Ga", "Ga", "Ga", "Ga", "Ga", "N", "N", "N", "N", "N", "N", "N", "Ga", "Ga", "Ga", "Ga", "Ga", "Ga", "Ga", "N", "N", "N", "N", "N", "N", "N", "Ga", "Ga", "Ga", "Ga", "Ga", "Ga", "Ga", "N", "N", "N", "N", "N", "N", "N", "Ga", "Ga", "Ga", "Ga", "Ga", "Ga", "Ga", "B", "Ru", "Ru", "Ru", "Ru", "Ru", "Ru", "Ru", "Ru", "Ru", "B", "B", "B", "B", "B", "B", "B", "B", "B", "B", "B", "B", "B", "B", "B", "B", "B", "B", "Ru", "Ru", "Ru", "Ru", "Ru", "Ru", "Ru", "Ru", "Ru", "B", "B", "B", "B", "B", "B", "B", "B", "B", "Ru", "Ru", "Ru", "Ru", "Ru", "Ru", "Ru", "Ru", "Ru", "B", "B", "B", "B", "B", "B", "B", "B", "B", "B", "B", "B", "B", "B", "B", "B", "B", "B", "Ru", "Ru", "Ru", "Ru", "Ru", "Ru", "Ru", "Ru", "Ru", "B", "B", "B", "B", "B", "B", "B", "B", "B", "Ru", "Ru", "Ru", "Ru", "Ru", "Ru", "Ru", "Ru", "Ru", "B", "B", "B", "B", "B", "B", "B", "B", "B", "B", "B", "B", "B", "B", "B", "B", "B", "B", "Ru", "Ru", "Ru", "Ru", "Ru", "Ru", "Ru", "Ru", "Ru"], "cartesian_positions_angstrom": [[-5.238, -3.021, -14.968], [-1.583, 3.289, -14.969], [-5.916, -0.275, -14.967], [-1.008, 0.639, -14.927], [-3.228, -1.199, -14.927], [-2.125, 6.079, -14.928], [-6.278, 2.489, -14.837], [-3.792, 1.592, -14.838], [-4.259, 4.197, -14.839], [-3.662, -2.755, -13.612], [-2.14, 1.791, -13.612], [-6.937, 0.96, -13.614], [-5.804, -4.579, -13.592], [-2.65, 4.558, -13.591], [-4.285, 0.016, -13.59], [-6.373, -1.844, -13.56], [-1.588, -0.92, -13.489], [-4.776, 2.758, -13.442], [-5.148, -2.933, -12.139], [-6.038, -0.244, -12.141], [-1.543, 3.163, -12.137], [-3.178, 5.745, -12.026], [-2.988, -0.122, -12.025], [-1.793, 8.174, -12.026], [-4.778, 2.76, -10.936], [-6.296, -0.033, -10.718], [-4.846, -2.81, -10.716], [-1.598, 2.846, -10.715], [-3.121, -0.021, -10.599], [-3.198, 5.588, -10.599], [-1.64, 8.241, -10.6], [-6.282, 1.858, -10.156], [-4.809, 4.515, -10.155], [-3.243, 1.911, -10.155], [-4.739, -0.97, -10.018], [-6.435, -3.691, -10.016], [-1.567, 4.663, -10.017], [-1.59, -0.921, -9.86], [-6.364, 1.837, -8.179], [-4.789, 4.596, -8.178], [-3.188, 1.853, -8.178], [-4.768, -0.931, -8.1], [-1.588, 4.619, -8.1], [-6.391, -3.686, -8.099], [-1.592, -0.92, -7.981], [-4.78, 2.762, -7.487], [-6.365, 0.016, -7.454], [-4.773, -2.775, -7.454], [-1.609, 2.764, -7.454], [-7.933, 2.755, -7.43], [-3.198, 0.036, -7.43], [-3.21, 5.497, -7.43], [-4.78, -2.764, -5.521], [-6.374, 0.003, -5.522], [-3.193, 0.012, -5.504], [-4.782, 2.762, -5.541], [0.014, -0.0, -5.503], [-1.596, 2.762, -5.521], [-3.194, 5.512, -5.503], [-6.376, -3.68, -4.858], [-1.591, 4.603, -4.858], [-4.782, -0.921, -4.858], [-6.366, 1.841, -4.855], [-1.593, -0.92, -4.862], [-3.191, 1.85, -4.855], [-4.786, 4.595, -4.855], [-6.377, -3.682, -2.917], [-1.594, 4.602, -2.917], [-4.783, -0.92, -2.917], [-6.377, 1.841, -2.917], [-1.594, -0.92, -2.917], [-3.188, 1.841, -2.917], [-4.783, 4.602, -2.917], [-4.783, -2.761, -2.277], [-6.377, 0.0, -2.277], [-3.188, 0.0, -2.277], [-4.783, 2.761, -2.277], [0.0, 0.0, -2.277], [-1.594, 2.761, -2.277], [-3.188, 5.522, -2.277], [-4.783, -2.761, -0.32], [-6.377, 0.0, -0.32], [-3.188, 0.0, -0.32], [-4.783, 2.761, -0.32], [0.0, 0.0, -0.32], [-1.594, 2.761, -0.32], [-3.188, 5.522, -0.32], [-6.377, -3.682, 0.32], [-1.594, 4.602, 0.32], [-4.783, -0.92, 0.32], [-6.377, 1.841, 0.32], [-1.594, -0.92, 0.32], [-3.188, 1.841, 0.32], [-4.783, 4.602, 0.32], [-6.377, -3.682, 2.277], [-1.594, 4.602, 2.277], [-4.783, -0.92, 2.277], [-6.377, 1.841, 2.277], [-1.594, -0.92, 2.277], [-3.188, 1.841, 2.277], [-4.783, 4.602, 2.277], [-4.783, -2.761, 2.917], [-6.377, 0.0, 2.917], [-3.188, 0.0, 2.917], [-4.783, 2.761, 2.917], [0.0, 0.0, 2.917], [-1.594, 2.761, 2.917], [-3.188, 5.522, 2.917], [-4.788, -2.758, 4.872], [-6.378, -0.001, 4.878], [-3.191, -0.003, 4.873], [-4.784, 2.754, 4.872], [0.001, -0.002, 4.873], [-1.596, 2.762, 4.873], [-3.184, 5.523, 4.872], [-6.381, -3.685, 5.506], [-1.592, 4.6, 5.513], [-4.784, -0.918, 5.513], [-6.38, 1.839, 5.513], [-1.595, -0.918, 5.506], [-3.186, 1.838, 5.506], [-4.783, 4.601, 5.483], [-4.785, 4.6, 7.422], [-6.382, -3.69, 7.461], [-1.601, -0.917, 7.462], [-3.183, 1.84, 7.462], [-1.591, 4.597, 7.481], [-4.785, -0.916, 7.481], [-6.385, 1.835, 7.481], [-4.778, -2.776, 8.068], [-3.207, 5.522, 8.069], [-6.379, -0.002, 8.104], [-4.776, 2.773, 8.068], [-1.59, 2.752, 8.109], [-3.186, 0.008, 8.11], [-0.012, -0.002, 8.11], [-4.773, -2.811, 10.003], [-3.24, 5.529, 10.006], [-4.754, 2.789, 10.004], [-6.383, -0.01, 10.076], [-1.601, 2.729, 10.086], [-3.167, 0.006, 10.086], [-0.026, 0.012, 10.086], [-1.799, 4.516, 10.754], [-6.352, 2.049, 10.756], [-4.614, -1.059, 10.76], [-1.587, -0.963, 10.778], [-3.23, 1.847, 10.775], [-6.35, -3.657, 10.778], [-4.79, 4.595, 10.796], [-6.381, -0.006, 11.545], [-1.087, 2.441, 13.166], [-5.336, -1.206, 13.158], [-1.565, 5.212, 13.159], [-5.863, 1.498, 13.159], [-3.178, 0.593, 13.168], [-0.532, -0.297, 13.167], [-3.718, 3.364, 13.166], [-2.661, -2.148, 13.166], [-4.793, -4.0, 13.165], [-5.856, -2.757, 14.491], [-1.598, 0.914, 14.489], [-2.649, 6.436, 14.492], [-4.261, 1.825, 14.493], [-4.787, 4.596, 14.496], [-2.132, 3.7, 14.506], [-3.745, -0.941, 14.506], [-6.89, 2.745, 14.506], [-6.38, -0.006, 14.554], [-1.076, 2.454, 15.272], [-3.193, 0.596, 15.272], [-0.525, -0.307, 15.272], [-3.725, 3.365, 15.283], [-2.656, -2.152, 15.283], [-4.79, -3.99, 15.283], [-5.324, -1.247, 15.319], [-1.607, 5.222, 15.319], [-5.835, 1.53, 15.319], [-6.911, 2.759, 16.737], [-2.666, 6.446, 16.735], [-6.383, -0.006, 16.762], [-4.789, 4.596, 16.725], [-2.136, 3.677, 16.737], [-5.858, -2.774, 16.735], [-4.248, 1.833, 16.735], [-1.6, 0.914, 16.72], [-3.724, -0.931, 16.737], [-5.847, 1.535, 18.167], [-1.607, 5.214, 18.167], [-5.319, -1.238, 18.167], [-3.728, 3.373, 18.159], [-1.074, 2.449, 18.158], [-4.787, -3.991, 18.159], [-3.191, 0.607, 18.158], [-0.538, -0.305, 18.158], [-2.664, -2.153, 18.159], [-6.918, 2.758, 19.595], [-2.668, 6.441, 19.594], [-6.387, -0.003, 19.603], [-4.793, 4.599, 19.592], [-2.136, 3.679, 19.595], [-5.857, -2.766, 19.594], [-4.26, 1.837, 19.594], [-1.604, 0.917, 19.59], [-3.73, -0.924, 19.595], [-5.856, 1.531, 21.032], [-1.606, 5.213, 21.032], [-5.326, -1.231, 21.032], [-3.732, 3.372, 21.03], [-1.075, 2.452, 21.03], [-4.794, -3.991, 21.03], [-3.2, 0.61, 21.03], [-0.542, -0.309, 21.03], [-2.668, -2.151, 21.03], [-6.92, 2.758, 21.798], [-2.669, 6.441, 21.797], [-6.388, -0.003, 21.801], [-4.794, 4.6, 21.796], [-2.137, 3.679, 21.797], [-5.857, -2.765, 21.797], [-4.262, 1.838, 21.797], [-1.606, 0.917, 21.795], [-3.731, -0.924, 21.797], [-5.857, 1.532, 23.234], [-1.606, 5.213, 23.233], [-5.326, -1.231, 23.233], [-3.732, 3.373, 23.232], [-1.075, 2.452, 23.232], [-4.794, -3.991, 23.234], [-3.2, 0.611, 23.232], [-0.543, -0.309, 23.233], [-2.668, -2.15, 23.232], [-6.918, 2.762, 24.66], [-2.664, 6.445, 24.658], [-6.386, 0.0, 24.659], [-4.792, 4.603, 24.658], [-2.135, 3.682, 24.656], [-5.855, -2.764, 24.658], [-4.263, 1.843, 24.659], [-1.604, 0.921, 24.658], [-3.729, -0.92, 24.656], [-5.857, 1.534, 26.093], [-1.602, 5.214, 26.089], [-5.324, -1.231, 26.088], [-3.728, 3.376, 26.088], [-1.074, 2.454, 26.088], [-4.791, -3.991, 26.092], [-3.2, 0.615, 26.088], [-0.539, -0.305, 26.092], [-2.663, -2.147, 26.088], [-6.916, 2.763, 27.531], [-2.656, 6.447, 27.514], [-6.384, -0.004, 27.513], [-4.786, 4.608, 27.514], [-2.134, 3.683, 27.526], [-5.857, -2.769, 27.514], [-4.267, 1.85, 27.515], [-1.608, 0.924, 27.513], [-3.728, -0.919, 27.511], [-5.863, 1.53, 28.304], [-1.598, 5.21, 28.297], [-5.32, -1.236, 28.293], [-3.723, 3.384, 28.297], [-1.078, 2.456, 28.297], [-4.779, -3.991, 28.304], [-3.206, 0.62, 28.293], [-0.539, -0.293, 28.304], [-2.655, -2.138, 28.293], [-6.916, 2.765, 29.735], [-2.647, 6.448, 29.687], [-6.385, -0.023, 29.697], [-4.768, 4.618, 29.697], [-2.134, 3.684, 29.735], [-5.861, -2.774, 29.687], [-4.27, 1.858, 29.687], [-1.625, 0.935, 29.697], [-3.728, -0.918, 29.706]]}, "structure_relaxed_in_r2scan": {"lattice_angstrom": [[-1.594, 8.284, 0.0], [-6.377, -5.523, 0.0], [2.713, 0.866, 46.224]], "species": ["B", "B", "B", "B", "B", "B", "B", "B", "B", "Ru", "Ru", "Ru", "Ru", "Ru", "Ru", "Ru", "Ru", "Ru", "B", "B", "B", "B", "B", "B", "N", "N", "N", "N", "N", "N", "N", "Ga", "Ga", "Ga", "Ga", "Ga", "Ga", "Ga", "N", "N", "N", "N", "N", "N", "N", "Ga", "Ga", "Ga", "Ga", "Ga", "Ga", "Ga", "N", "N", "N", "N", "N", "N", "N", "Ga", "Ga", "Ga", "Ga", "Ga", "Ga", "Ga", "N", "N", "N", "N", "N", "N", "N", "Ga", "Ga", "Ga", "Ga", "Ga", "Ga", "Ga", "N", "N", "N", "N", "N", "N", "N", "Ga", "Ga", "Ga", "Ga", "Ga", "Ga", "Ga", "N", "N", "N", "N", "N", "N", "N", "Ga", "Ga", "Ga", "Ga", "Ga", "Ga", "Ga", "N", "N", "N", "N", "N", "N", "N", "Ga", "Ga", "Ga", "Ga", "Ga", "Ga", "Ga", "N", "N", "N", "N", "N", "N", "N", "Ga", "Ga", "Ga", "Ga", "Ga", "Ga", "Ga", "N", "N", "N", "N", "N", "N", "N", "Ga", "Ga", "Ga", "Ga", "Ga", "Ga", "Ga", "B", "Ru", "Ru", "Ru", "Ru", "Ru", "Ru", "Ru", "Ru", "Ru", "B", "B", "B", "B", "B", "B", "B", "B", "B", "B", "B", "B", "B", "B", "B", "B", "B", "B", "Ru", "Ru", "Ru", "Ru", "Ru", "Ru", "Ru", "Ru", "Ru", "B", "B", "B", "B", "B", "B", "B", "B", "B", "Ru", "Ru", "Ru", "Ru", "Ru", "Ru", "Ru", "Ru", "Ru", "B", "B", "B", "B", "B", "B", "B", "B", "B", "B", "B", "B", "B", "B", "B", "B", "B", "B", "Ru", "Ru", "Ru", "Ru", "Ru", "Ru", "Ru", "Ru", "Ru", "B", "B", "B", "B", "B", "B", "B", "B", "B", "Ru", "Ru", "Ru", "Ru", "Ru", "Ru", "Ru", "Ru", "Ru", "B", "B", "B", "B", "B", "B", "B", "B", "B", "B", "B", "B", "B", "B", "B", "B", "B", "B", "Ru", "Ru", "Ru", "Ru", "Ru", "Ru", "Ru", "Ru", "Ru"], "cartesian_positions_angstrom": [[-5.351, -2.984, -15.012], [-1.627, 3.381, -15.016], [-5.967, -0.213, -15.025], [-1.058, 0.673, -14.96], [-3.276, -1.11, -14.962], [-2.171, 6.121, -14.982], [-6.401, 2.509, -14.925], [-3.855, 1.63, -14.907], [-4.332, 4.254, -14.914], [-3.697, -2.714, -13.622], [-2.227, 1.786, -13.625], [-7.042, 1.032, -13.573], [-5.86, -4.55, -13.606], [-2.736, 4.583, -13.61], [-4.354, 0.086, -13.583], [-6.44, -1.785, -13.567], [-1.704, -0.897, -13.491], [-4.854, 2.795, -13.519], [-5.284, -2.939, -12.198], [-6.147, -0.145, -12.111], [-1.575, 3.256, -12.182], [-3.082, 5.758, -12.02], [-3.068, -0.134, -12.024], [-1.565, 8.032, -12.045], [-4.783, 2.756, -10.858], [-6.294, -0.054, -10.644], [-4.829, -2.808, -10.781], [-1.615, 2.825, -10.756], [-3.125, -0.033, -10.586], [-3.17, 5.59, -10.587], [-1.594, 8.205, -10.593], [-6.27, 1.836, -10.108], [-4.795, 4.518, -10.166], [-3.249, 1.898, -10.148], [-4.744, -0.988, -10.021], [-6.426, -3.719, -10.077], [-1.562, 4.634, -10.001], [-1.568, -0.914, -9.877], [-6.351, 1.828, -8.124], [-4.781, 4.598, -8.168], [-3.175, 1.842, -8.156], [-4.758, -0.944, -8.089], [-1.582, 4.602, -8.08], [-6.378, -3.69, -8.13], [-1.579, -0.921, -7.984], [-4.766, 2.761, -7.487], [-6.354, 0.0, -7.452], [-4.769, -2.785, -7.466], [-1.593, 2.748, -7.464], [-7.928, 2.755, -7.44], [-3.187, 0.02, -7.439], [-3.201, 5.498, -7.44], [-4.777, -2.77, -5.518], [-6.369, -0.004, -5.509], [-3.187, 0.006, -5.499], [-4.772, 2.761, -5.529], [0.017, -0.001, -5.501], [-1.588, 2.755, -5.518], [-3.189, 5.51, -5.501], [-6.371, -3.684, -4.861], [-1.588, 4.597, -4.864], [-4.777, -0.926, -4.863], [-6.362, 1.838, -4.863], [-1.588, -0.923, -4.868], [-3.185, 1.844, -4.86], [-4.781, 4.594, -4.86], [-6.377, -3.682, -2.917], [-1.594, 4.602, -2.917], [-4.783, -0.92, -2.917], [-6.377, 1.841, -2.917], [-1.594, -0.92, -2.917], [-3.188, 1.841, -2.917], [-4.783, 4.602, -2.917], [-4.783, -2.761, -2.277], [-6.377, 0.0, -2.277], [-3.188, 0.0, -2.277], [-4.783, 2.761, -2.277], [0.0, 0.0, -2.277], [-1.594, 2.761, -2.277], [-3.188, 5.522, -2.277], [-4.783, -2.761, -0.32], [-6.377, 0.0, -0.32], [-3.188, 0.0, -0.32], [-4.783, 2.761, -0.32], [0.0, 0.0, -0.32], [-1.594, 2.761, -0.32], [-3.188, 5.522, -0.32], [-6.377, -3.682, 0.32], [-1.594, 4.602, 0.32], [-4.783, -0.92, 0.32], [-6.377, 1.841, 0.32], [-1.594, -0.92, 0.32], [-3.188, 1.841, 0.32], [-4.783, 4.602, 0.32], [-6.377, -3.682, 2.277], [-1.594, 4.602, 2.277], [-4.783, -0.92, 2.277], [-6.377, 1.841, 2.277], [-1.594, -0.92, 2.277], [-3.188, 1.841, 2.277], [-4.783, 4.602, 2.277], [-4.783, -2.761, 2.917], [-6.377, 0.0, 2.917], [-3.188, 0.0, 2.917], [-4.783, 2.761, 2.917], [0.0, 0.0, 2.917], [-1.594, 2.761, 2.917], [-3.188, 5.522, 2.917], [-4.788, -2.755, 4.861], [-6.377, 0.0, 4.866], [-3.192, 0.0, 4.863], [-4.787, 2.755, 4.861], [0.0, -0.002, 4.863], [-1.594, 2.764, 4.863], [-3.182, 5.524, 4.861], [-6.379, -3.685, 5.508], [-1.59, 4.602, 5.518], [-4.785, -0.914, 5.519], [-6.382, 1.837, 5.518], [-1.598, -0.917, 5.508], [-3.186, 1.842, 5.508], [-4.784, 4.603, 5.484], [-4.784, 4.603, 7.41], [-6.378, -3.692, 7.45], [-1.608, -0.914, 7.451], [-3.181, 1.848, 7.451], [-1.585, 4.603, 7.473], [-4.789, -0.91, 7.476], [-6.385, 1.832, 7.474], [-4.775, -2.774, 8.075], [-3.206, 5.523, 8.074], [-6.379, 0.001, 8.127], [-4.778, 2.776, 8.074], [-1.582, 2.754, 8.114], [-3.19, 0.018, 8.117], [-0.017, -0.007, 8.115], [-4.766, -2.802, 9.993], [-3.236, 5.528, 9.991], [-4.762, 2.797, 9.99], [-6.381, 0.001, 10.103], [-1.582, 2.74, 10.063], [-3.181, 0.027, 10.07], [-0.032, -0.001, 10.063], [-1.806, 4.518, 10.769], [-6.352, 2.062, 10.769], [-4.612, -1.057, 10.769], [-1.62, -0.958, 10.809], [-3.213, 1.883, 10.805], [-6.34, -3.682, 10.805], [-4.784, 4.6, 10.802], [-6.379, -0.001, 11.58], [-1.048, 2.434, 13.242], [-5.32, -1.172, 13.227], [-1.557, 5.194, 13.224], [-5.886, 1.512, 13.227], [-3.18, 0.634, 13.234], [-0.567, -0.306, 13.234], [-3.687, 3.328, 13.19], [-2.633, -2.116, 13.197], [-4.866, -3.979, 13.193], [-5.831, -2.73, 14.569], [-1.602, 0.914, 14.568], [-2.652, 6.404, 14.56], [-4.288, 1.839, 14.56], [-4.797, 4.588, 14.525], [-2.142, 3.677, 14.572], [-3.716, -0.939, 14.566], [-6.917, 2.765, 14.569], [-6.383, -0.003, 14.616], [-1.069, 2.466, 15.341], [-3.208, 0.601, 15.334], [-0.528, -0.319, 15.335], [-3.74, 3.38, 15.319], [-2.666, -2.175, 15.319], [-4.777, -3.986, 15.321], [-5.309, -1.23, 15.377], [-1.608, 5.208, 15.374], [-5.852, 1.544, 15.373], [-6.91, 2.767, 16.794], [-2.674, 6.436, 16.787], [-6.384, -0.002, 16.803], [-4.791, 4.594, 16.792], [-2.145, 3.682, 16.794], [-5.848, -2.769, 16.789], [-4.255, 1.841, 16.787], [-1.601, 0.916, 16.77], [-3.719, -0.939, 16.792], [-5.849, 1.537, 18.225], [-1.607, 5.214, 18.225], [-5.317, -1.233, 18.224], [-3.732, 3.374, 18.229], [-1.072, 2.455, 18.215], [-4.786, -3.988, 18.228], [-3.195, 0.606, 18.218], [-0.536, -0.31, 18.217], [-2.664, -2.161, 18.23], [-6.916, 2.758, 19.644], [-2.664, 6.44, 19.644], [-6.384, -0.004, 19.646], [-4.79, 4.597, 19.648], [-2.133, 3.678, 19.644], [-5.854, -2.764, 19.643], [-4.257, 1.836, 19.643], [-1.6, 0.918, 19.637], [-3.726, -0.925, 19.644], [-5.852, 1.531, 21.073], [-1.601, 5.213, 21.074], [-5.321, -1.23, 21.073], [-3.726, 3.371, 21.075], [-1.07, 2.452, 21.074], [-4.791, -3.992, 21.076], [-3.194, 0.61, 21.071], [-0.539, -0.308, 21.073], [-2.663, -2.15, 21.075], [-6.916, 2.758, 21.84], [-2.664, 6.441, 21.839], [-6.384, -0.004, 21.841], [-4.79, 4.6, 21.842], [-2.132, 3.679, 21.84], [-5.853, -2.764, 21.84], [-4.258, 1.838, 21.84], [-1.601, 0.918, 21.837], [-3.726, -0.923, 21.839], [-5.854, 1.53, 23.272], [-1.602, 5.212, 23.274], [-5.321, -1.232, 23.273], [-3.726, 3.373, 23.273], [-1.071, 2.452, 23.274], [-4.791, -3.993, 23.275], [-3.195, 0.611, 23.271], [-0.539, -0.31, 23.274], [-2.663, -2.15, 23.273], [-6.917, 2.758, 24.709], [-2.662, 6.441, 24.71], [-6.384, -0.007, 24.709], [-4.79, 4.601, 24.709], [-2.132, 3.679, 24.712], [-5.854, -2.767, 24.708], [-4.262, 1.837, 24.702], [-1.602, 0.917, 24.706], [-3.727, -0.924, 24.706], [-5.856, 1.529, 26.118], [-1.602, 5.215, 26.126], [-5.32, -1.234, 26.123], [-3.729, 3.371, 26.117], [-1.071, 2.45, 26.126], [-4.788, -3.992, 26.126], [-3.198, 0.612, 26.115], [-0.539, -0.306, 26.126], [-2.661, -2.146, 26.122], [-6.916, 2.756, 27.578], [-2.659, 6.446, 27.578], [-6.383, -0.01, 27.561], [-4.787, 4.605, 27.562], [-2.136, 3.677, 27.581], [-5.853, -2.773, 27.578], [-4.266, 1.84, 27.555], [-1.607, 0.915, 27.566], [-3.725, -0.922, 27.57], [-5.863, 1.523, 28.323], [-1.601, 5.211, 28.328], [-5.317, -1.24, 28.33], [-3.732, 3.376, 28.318], [-1.073, 2.452, 28.332], [-4.78, -3.996, 28.339], [-3.204, 0.619, 28.319], [-0.537, -0.299, 28.338], [-2.657, -2.143, 28.329], [-6.907, 2.754, 29.782], [-2.644, 6.444, 29.77], [-6.392, -0.026, 29.743], [-4.767, 4.606, 29.743], [-2.138, 3.681, 29.784], [-5.857, -2.778, 29.764], [-4.274, 1.852, 29.735], [-1.618, 0.937, 29.748], [-3.721, -0.911, 29.76]]}}], "notes_on_the_results": {"notes": ["the search could add or remove atoms at the chemical potentials given, as if from a reservoir, and the interface energy includes what that gained; had the two crystals been their only source, with pure elements left over, the same cells would give 2.13 J/m², or less if those elements reacted in turn"]}, "run_times": ["structure search with the learned potential PET-MAD, 2 runs (111 to 277 atoms): 776 to 1,550 s each on 16 vCPUs (AMD EPYC).", "r²SCAN relaxation in our DFT code (277 atoms): 1,356 s on 16 vCPUs (Intel Xeon).", "r²SCAN single point in our DFT code (277 atoms): 1,613 s on 60 vCPUs (Intel Xeon)."]}